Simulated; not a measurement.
{"material": "amorphous SiO₂/largely crystalline HfO₂ with an oxide layer of 75% Lu and 25% Ga", "family": "dipole layers between amorphous silica and largely crystalline hafnia", "design": {"dopant": "Ga", "codopant": "Lu", "share": 75}, "added_cations_1e14_per_cm2": {"Ga": 1.81, "Lu": 5.44}, "method": "Learned potentials made this structure. NEP89 quenched the two films, and PET-MAD relaxed them, and then, with every mass set to 25 u, melted the middle of the stack at 5000 K, held it at 3200 K for 4.5 ps, cooled it to 1400 K in 9 ps and then to 100 K, and relaxed it. r²SCAN at 500 eV (PAW, Γ point, dipole correction) then relaxed it for up to 12 steps, towards 0.12 eV/Å. Atoms tagged 0 stayed where the potentials put them, and those tagged 2 moved as one body. The undoped stacks' and crystalline oxides' values were calculated beforehand in the DFT code, with the same PAW files. A threshold shift is the vacuum step of a blank, which is the same stack with a layer of HfO₂, less this stack's.", "check_against_measurements": "This method missed its check: for six elements, differences between mean shifts were 0.32 V off, where 0.25 was allowed and predicting no change gives 0.44. That supports a large change's direction, and not its size. The other quantities are unchecked. No measured shift was compared for Ga. No measured shift was compared for Lu.", "limits": "There is no silicon channel, gate metal or fixed charge, and the layer was put at the interface by hand. The potentials have no explicit long-range electrostatics. PET-MAD's energies favour large dipoles more than r²SCAN's do, so it probably exaggerates differences between layers. The slab's free faces can set its gap. The melt's height is fixed by an assumed volume for each oxide, which the added thickness mostly repeats.", "note": "This is one small glass. Its step scatters from glass to glass by 0.6 to 1.2 V, depending on the layer, so only the mean of many is a prediction. A state's shares are as the DFT code divides it among the atoms, and another division would give other shares.", "zero_of_the_shifts": "The blank only adds HfO₂ to HfO₂, which should shift nothing, yet its vacuum step lies 0.26 ± 0.05 V from that of the stack with no layer, for an unknown cause. So the zero of these shifts is unsure by about that much, and those from the blank were mostly more negative than the measured ones. This layer's mean shift is negative from the blank and positive from the stack with no layer, so the calculation doesn't show which way it moves a threshold.", "threshold_shift_of_all_cells_V": {"mean": -0.138, "standard_error": 0.07, "cells": 128, "mean_from_the_stack_with_no_layer": 0.127}, "r2SCAN": {"vacuum_step_hafnia_less_silica_eV": -1.368, "slab_gap_eV": 3.951, "highest_filled_state_shares": {"Si": 0.04, "O": 0.91, "Hf": 0.0, "Lu": 0.05, "Ga": 0.0}, "lowest_empty_state_shares": {"Si": 0.01, "O": 0.49, "Hf": 0.41, "Lu": 0.05, "Ga": 0.05}, "threshold_shift_V": -0.112, "largest_force_left_eV_per_angstrom": 0.097, "dopants": {"Ga": {"effective_coordination_number": 4.32, "oxygen_bond_angstrom": 1.87, "share_of_its_oxygens_on_Si": 0.22, "share_of_its_oxygens_on_Hf": 0.67}, "Lu": {"effective_coordination_number": 5.49, "oxygen_bond_angstrom": 2.221, "share_of_its_oxygens_on_Si": 0.38, "share_of_its_oxygens_on_Hf": 0.65}}, "Si_O_Si_bridges": 42, "oxygens_on_one_Si": 12, "O_O_bonds": 0}, "structure_from_the_learned_potentials": {"cell_angstrom": [10.5, 10.5, 29.0], "elements": "Si O Si O O O O O O Si O O Si O O O Si O O O Si O O O Si O O O O O Si O Si Si Si Si Si Si O O O O O Si Si O O O Si O O Si O Si Si O O Si O Si O O O O Si O O O O O Si O O Hf O O O O O O O O Hf Hf O Hf O O Hf O O O O O O O O O Hf Hf Hf Hf Hf Hf Hf O Hf O O O O O Hf Hf Hf Hf O O O Hf O O O Hf O O O Hf O O O O O Hf Hf O O O O Hf O Hf O O O Lu O O O O Lu O Lu O O O O Ga Ga O Lu Lu Lu O", "tags": "00101001100001000111111100000101000011100011011011010110011001000110111021122122111211212121211222121211122111121121221122221122221212211212122111111111111111111111", "positions_angstrom": [[4.132, 8.754, 5.962], [2.688, 8.373, 5.26], [9.934, 7.689, 14.103], [7.721, 10.191, 6.323], [9.618, 7.51, 12.484], [3.812, 10.216, 6.57], [1.936, 1.716, 6.08], [3.69, 3.222, 10.002], [5.645, 9.276, 15.344], [5.612, 3.394, 6.674], [0.353, 2.418, 8.17], [10.269, 0.332, 6.676], [8.254, 7.881, 8.497], [9.056, 2.67, 10.326], [8.756, 3.938, 7.932], [3.432, 5.638, 8.38], [9.342, 2.672, 8.764], [1.898, 1.122, 10.572], [1.293, 3.578, 10.061], [5.691, 1.819, 10.631], [4.428, 8.293, 10.954], [5.923, 4.448, 10.642], [8.777, 6.793, 14.856], [1.597, 6.238, 10.128], [0.407, 1.832, 6.632], [3.043, 1.366, 8.35], [9.001, 9.326, 8.48], [4.945, 4.82, 6.25], [0.233, 7.231, 5.582], [9.907, 5.325, 11.011], [9.237, 6.753, 6.02], [3.426, 8.049, 9.695], [8.638, 3.799, 6.306], [2.546, 6.866, 9.005], [3.883, 5.871, 6.825], [1.753, 7.31, 6.107], [1.01, 4.931, 10.914], [6.028, 0.481, 11.509], [7.65, 0.418, 11.331], [9.83, 2.774, 5.805], [2.514, 5.866, 5.93], [5.71, 3.415, 8.278], [1.734, 2.154, 12.975], [1.239, 0.909, 12.053], [7.04, 8.724, 6.104], [5.647, 0.493, 13.118], [1.65, 10.013, 12.649], [8.46, 1.379, 8.286], [5.287, 3.183, 9.849], [10.11, 0.988, 11.979], [4.424, 7.41, 6.85], [8.915, 6.563, 11.363], [5.634, 8.903, 5.3], [5.981, 5.764, 11.542], [8.714, 1.646, 11.568], [9.16, 6.843, 7.643], [8.917, 5.226, 5.592], [2.387, 2.331, 9.635], [8.331, 7.32, 10.031], [3.354, 1.25, 6.781], [6.888, 8.104, 7.626], [1.677, 4.902, 12.402], [7.098, 3.296, 6.009], [4.581, 2.198, 6.27], [8.854, 0.055, 7.436], [5.497, 1.434, 15.676], [5.244, 9.71, 10.865], [1.863, 7.658, 7.727], [3.672, 8.061, 12.342], [5.548, 7.092, 10.761], [5.144, 0.178, 14.641], [8.114, 7.74, 5.357], [9.221, 1.538, 23.686], [6.869, 2.185, 16.991], [7.848, 5.098, 20.037], [6.412, 1.536, 23.736], [9.222, 5.04, 23.683], [0.978, 7.068, 14.449], [1.482, 3.287, 21.924], [3.977, 8.537, 23.687], [2.905, 8.622, 20.015], [0.424, 7.536, 18.709], [1.465, 9.131, 18.469], [0.016, 10.285, 23.312], [2.994, 3.172, 17.904], [4.34, 3.198, 19.363], [3.972, 1.543, 23.682], [10.398, 4.916, 19.69], [7.849, 1.538, 22.213], [5.213, 1.54, 18.493], [4.013, 6.786, 21.727], [6.315, 9.867, 19.412], [9.228, 8.539, 23.686], [5.854, 6.452, 16.311], [1.396, 2.178, 15.861], [3.969, 5.041, 23.687], [6.411, 5.036, 23.737], [4.007, 3.294, 21.727], [6.498, 5.535, 18.246], [5.266, 6.787, 23.312], [4.687, 8.069, 16.682], [2.601, 5.038, 22.211], [9.009, 3.398, 19.574], [9.336, 6.734, 19.567], [3.773, 6.684, 19.582], [6.732, 3.288, 21.923], [0.019, 6.787, 23.308], [7.534, 5.988, 12.117], [7.411, 4.329, 15.154], [8.034, 1.693, 20.145], [8.052, 0.702, 17.716], [9.258, 3.286, 21.729], [1.427, 3.496, 14.331], [1.345, 4.175, 18.466], [7.849, 5.038, 22.212], [4.494, 10.406, 19.588], [9.261, 10.286, 21.728], [1.162, 5.038, 23.734], [3.713, 9.775, 17.802], [8.29, 10.296, 19.477], [1.162, 1.536, 23.74], [6.418, 8.539, 23.738], [6.735, 10.286, 21.92], [5.261, 3.288, 23.31], [5.369, 7.356, 18.579], [3.521, 0.191, 14.828], [6.737, 6.789, 21.926], [5.269, 10.286, 23.311], [1.485, 10.288, 21.924], [4.012, 10.284, 21.73], [0.066, 2.622, 18.447], [9.262, 6.789, 21.726], [2.624, 4.967, 19.924], [2.604, 8.539, 22.213], [2.598, 1.538, 22.213], [3.2, 1.517, 20.077], [8.16, 3.76, 17.758], [1.488, 6.789, 21.918], [2.921, 7.004, 17.668], [0.012, 3.286, 23.313], [8.514, 1.889, 15.669], [7.854, 8.538, 22.214], [1.169, 8.536, 23.736], [8.304, 8.374, 20.1], [5.166, 5.65, 12.96], [9.207, 5.178, 16.266], [0.796, 5.26, 16.896], [8.038, 2.615, 12.656], [10.055, 4.032, 14.53], [3.304, 7.63, 15.229], [10.167, 1.023, 16.867], [1.432, 10.1, 16.676], [6.745, 6.116, 14.429], [2.74, 4.914, 14.972], [5.125, 5.122, 19.73], [10.341, 10.246, 18.793], [8.339, 6.435, 17.839], [8.475, 3.059, 14.295], [2.105, 6.322, 16.042], [10.106, 9.179, 14.642], [3.057, 6.314, 13.281], [1.807, 9.315, 14.541], [3.221, 1.245, 16.684], [5.669, 3.79, 17.7]]}, "structure_after_r2SCAN": {"cell_angstrom": [10.5, 10.5, 29.0], "elements": "Si O Si O O O O O O Si O O Si O O O Si O O O Si O O O Si O O O O O Si O Si Si Si Si Si Si O O O O O Si Si O O O Si O O Si O Si Si O O Si O Si O O O O Si O O O O O Si O O Hf O O O O O O O O Hf Hf O Hf O O Hf O O O O O O O O O Hf Hf Hf Hf Hf Hf Hf O Hf O O O O O Hf Hf Hf Hf O O O Hf O O O Hf O O O Hf O O O O O Hf Hf O O O O Hf O Hf O O O Lu O O O O Lu O Lu O O O O Ga Ga O Lu Lu Lu O", "tags": "00101001100001000111111100000101000011100011011011010110011001000110111021122122111211212121211222121211122111121121221122221122221212211212122111111111111111111111", "positions_angstrom": [[4.132, 8.754, 5.962], [2.688, 8.373, 5.26], [10.046, 7.656, 14.001], [7.721, 10.191, 6.323], [9.681, 7.505, 12.388], [3.812, 10.216, 6.57], [1.936, 1.716, 6.08], [3.773, 3.074, 10.114], [5.824, 9.109, 15.106], [5.612, 3.394, 6.674], [0.353, 2.418, 8.17], [10.269, 0.332, 6.676], [8.254, 7.881, 8.497], [9.177, 2.648, 10.334], [8.756, 3.938, 7.932], [3.432, 5.638, 8.38], [9.342, 2.672, 8.764], [1.729, 1.138, 10.445], [1.415, 3.661, 9.914], [5.817, 1.601, 10.415], [4.571, 8.171, 10.822], [6.079, 4.226, 10.654], [8.903, 6.747, 14.735], [1.631, 6.304, 10.18], [0.407, 1.832, 6.632], [3.043, 1.366, 8.35], [9.001, 9.326, 8.48], [4.945, 4.82, 6.25], [0.233, 7.231, 5.582], [9.943, 5.296, 10.918], [9.237, 6.753, 6.02], [3.486, 8.037, 9.63], [8.638, 3.799, 6.306], [2.546, 6.866, 9.005], [3.883, 5.871, 6.825], [1.753, 7.31, 6.107], [1.046, 4.928, 10.837], [6.224, 0.304, 11.315], [7.853, 0.302, 11.17], [9.83, 2.774, 5.805], [2.514, 5.866, 5.93], [5.71, 3.415, 8.278], [2.024, 2.072, 12.835], [1.286, 0.898, 11.99], [7.04, 8.724, 6.104], [5.826, 0.311, 12.907], [1.646, 9.944, 12.468], [8.46, 1.379, 8.286], [5.356, 3.035, 9.827], [10.171, 1.152, 12.182], [4.424, 7.41, 6.85], [8.976, 6.544, 11.294], [5.634, 8.903, 5.3], [6.073, 5.607, 11.439], [8.773, 1.607, 11.534], [9.16, 6.843, 7.643], [8.917, 5.226, 5.592], [2.415, 2.326, 9.613], [8.34, 7.323, 10.016], [3.354, 1.25, 6.781], [6.888, 8.104, 7.626], [1.719, 4.822, 12.307], [7.098, 3.296, 6.009], [4.581, 2.198, 6.27], [8.854, 0.055, 7.436], [5.647, 1.264, 15.469], [5.522, 9.488, 10.675], [1.863, 7.658, 7.727], [3.858, 8.021, 12.248], [5.546, 6.85, 10.577], [5.318, 0.015, 14.42], [8.114, 7.74, 5.357], [9.47, 1.403, 23.403], [7.022, 2.051, 16.761], [8.073, 4.975, 19.779], [6.661, 1.401, 23.453], [9.471, 4.905, 23.4], [1.085, 7.002, 14.277], [1.731, 3.152, 21.641], [4.226, 8.402, 23.404], [3.086, 8.486, 19.749], [0.606, 7.431, 18.39], [1.642, 9.028, 18.229], [0.265, 10.15, 23.029], [3.192, 2.994, 17.611], [4.525, 3.083, 19.094], [4.221, 1.408, 23.399], [10.609, 4.783, 19.371], [8.099, 1.403, 21.93], [5.491, 1.436, 18.333], [4.262, 6.651, 21.444], [6.506, 9.689, 19.12], [9.477, 8.404, 23.403], [5.979, 6.332, 16.136], [1.497, 2.07, 15.622], [4.218, 4.906, 23.404], [6.66, 4.901, 23.454], [4.256, 3.159, 21.444], [6.666, 5.401, 17.988], [5.515, 6.652, 23.03], [4.837, 7.961, 16.483], [2.85, 4.903, 21.928], [9.212, 3.264, 19.299], [9.541, 6.599, 19.283], [3.958, 6.536, 19.327], [6.981, 3.152, 21.64], [0.268, 6.652, 23.025], [7.604, 5.934, 12.02], [7.545, 4.302, 14.96], [8.254, 1.552, 19.861], [8.212, 0.533, 17.417], [9.507, 3.151, 21.446], [1.55, 3.427, 14.13], [1.532, 3.977, 18.166], [8.098, 4.903, 21.929], [4.711, 10.28, 19.322], [9.51, 10.151, 21.446], [1.412, 4.903, 23.451], [3.915, 9.663, 17.541], [8.466, 10.162, 19.181], [1.411, 1.401, 23.457], [6.668, 8.404, 23.455], [6.985, 10.151, 21.637], [5.511, 3.153, 23.027], [5.528, 7.246, 18.368], [3.694, 0.038, 14.562], [6.986, 6.654, 21.643], [5.518, 10.151, 23.028], [1.734, 10.153, 21.641], [4.261, 10.149, 21.446], [0.222, 2.463, 18.156], [9.511, 6.654, 21.443], [2.837, 4.779, 19.621], [2.854, 8.404, 21.93], [2.847, 1.403, 21.93], [3.383, 1.388, 19.795], [8.302, 3.648, 17.522], [1.737, 6.654, 21.635], [3.104, 6.862, 17.431], [0.261, 3.151, 23.03], [8.639, 1.824, 15.425], [8.103, 8.403, 21.931], [1.418, 8.401, 23.452], [8.538, 8.245, 19.827], [5.259, 5.541, 12.849], [9.361, 5.054, 16.045], [0.966, 5.087, 16.619], [7.886, 2.511, 12.522], [10.16, 3.937, 14.248], [3.453, 7.509, 15.015], [10.293, 0.826, 16.53], [1.649, 9.998, 16.432], [6.863, 6.096, 14.27], [2.899, 4.807, 14.761], [5.333, 4.989, 19.485], [10.512, 10.119, 18.502], [8.504, 6.321, 17.59], [8.553, 3.015, 14.069], [2.262, 6.209, 15.84], [10.253, 9.139, 14.566], [3.193, 6.222, 13.099], [1.985, 9.188, 14.323], [3.324, 1.102, 16.4], [5.813, 3.675, 17.418]]}, "run_times": ["melt and quench of 2 cells with the learned potential PET-MAD, 64 runs (164 atoms): 2,304 to 6,166 s each on 4 vCPUs (AMD EPYC, Intel Xeon).", "r²SCAN relaxation, 128 runs (164 atoms): 111 to 1,505 s each on 16 vCPUs (AMD EPYC, Intel Xeon).", "HSE06 single point, 4 runs (164 atoms): 470 to 1,416 s each on 16 vCPUs (AMD EPYC, Intel Xeon)."]}